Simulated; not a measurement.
{"formula": "V4FeNi5", "space_group": "P4/mmm", "property": "altermagnetism and spin splitting", "method": {"name": "r²SCAN", "program": "dft", "known_error": "Its classing of a given order agreed with a second analysis for all 137 antiferromagnets in our tests, so it is as sure as the calculated order and structure."}, "notes": ["The remaining notes are on the crystal's structure and ground state.", "r²SCAN puts the magnetic metals Cr, Fe and Co too low in energy beside many of their compounds, so one that has been made can seem unstable, most of all where that element is among its competing phases.", "r²SCAN can give a metal moments that are too large, or that the real one lacks, and can choose the wrong order."], "caution": "The crystal's structure or ground state is in some doubt; see the notes after the results.", "structure": {"cell": {"a": 2.5, "c": 18.395}, "sites": [["V", "2g", 0, 0, 0.1977], ["V", "2g", 0, 0, 0.3992], ["Fe", "1a", 0, 0, 0], ["Ni", "1d", 0.5, 0.5, 0.5], ["Ni", "2h", 0.5, 0.5, 0.0974], ["Ni", "2h", 0.5, 0.5, 0.2985]], "relaxed_in": "r²SCAN", "starting_structure": "a calculated one from the Alexandria database"}, "values": {"is_altermagnet": false, "largest_spin_moment_within_a_sphere_μB": 2.93}, "ground_state": {"method": "r²SCAN", "program": "dft", "energy_above_hull_meV_per_atom": 41, "magnetic_order": "antiferromagnetic", "kind_of_order_is_decided_in_this_method": false}, "notes_on_the_results": {"notes": ["In the calculated order, spins are parallel out to 14.58 Å, and opposed in all of the Ni2–Ni2 pairs at 14.81 Å and in none of the Fe–Fe pairs at 15.00 Å. An element's sites are numbered as they come in the structure. The real crystal's pattern can be another.", "It isn't an altermagnet, since a translation takes one spin's atoms to the other's, which makes the two spins' bands the same at every k-point. None of the orders that were searched is one.", "The remaining notes are on the crystal's structure and ground state.", "The magnetic order is undecided, since the lowest states are too close to rank with confidence."]}}